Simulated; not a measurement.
{"formula": "SrCuSF", "space_group": "P4/nmm", "property": "phonon spectrum", "method": {"name": "harmonic phonons by finite displacements in r²SCAN", "program": "The DFT code for the forces and phonopy 4.13 for the interpolation, with our own scripts for the force constants and sums", "known_error": "In our tests of r²SCAN on insulators without moments, the highest optical frequency at Γ, without any longitudinal shift, was typically 1.3% from the measured one (91 crystals) and the entropy at 298 K 1.2% (62), with nine in ten within about 6 and 4%, but one soft polar mode was 30% too low."}, "notes": ["The force constants are from frozen waves at 7 distinct wavevectors, on a superlattice that is at least 11 Å across.", "The LO–TO splitting is from Born charges and ε∞ found by perturbation theory with r²SCAN.", "The optical frequencies at Γ are without the shift of the longitudinal modes.", "The sums over the modes are given whether or not the crystal survives to each temperature, and leave out anharmonicity and thermal expansion.", "An instability between the calculated wavevectors could be missed, as could a weak one to a uniform strain.", "The Debye temperature is that of a Debye spectrum with the same mean frequency, and can lie far from the usual one, which rests on the sound waves.", "The dispersion's lines are in the reciprocal axes of the conventional cell, and run from Γ up to the wave that doubles the primitive cell. A point with * is interpolated, which is least sure for the lowest branches, and can make a real mode imaginary. At ζ = 0 the longitudinal modes have their shift for that direction.", "The remaining notes are on the crystal's structure and ground state.", "r²SCAN puts Cu's and Ag's filled d levels too high, so such a compound's gap is typically 0.6 to 1.1 eV too narrow, and can close."], "values": {"has_imaginary_modes": false, "highest_frequency_cm-1": 400, "optical_frequencies_at_gamma_cm-1": [69, 69, 71, 71, 93, 113, 113, 114, 154, 154, 169, 185, 229, 229, 240, 242, 242, 281, 322, 328, 328], "highest_longitudinal_frequency_at_gamma_cm-1": 400, "frequencies_at_zone_boundary_cm-1": {"Z": [47, 47, 50, 50, 76, 77, 77, 87, 94, 107, 107, 155, 155, 175, 229, 229, 234, 240, 242, 242, 279, 328, 328, 400], "X": [61, 61, 75, 75, 85, 85, 99, 99, 113, 113, 179, 179, 193, 193, 210, 210, 255, 255, 285, 285, 287, 287, 314, 314], "R": [62, 62, 77, 77, 84, 84, 98, 98, 105, 105, 185, 185, 193, 193, 202, 202, 268, 268, 278, 278, 287, 287, 313, 313], "A": [72, 72, 82, 82, 82, 82, 120, 120, 125, 125, 178, 178, 210, 210, 236, 236, 238, 238, 252, 252, 279, 279, 356, 356], "M": [72, 72, 80, 80, 82, 82, 121, 121, 125, 125, 178, 178, 210, 210, 228, 228, 238, 238, 263, 263, 275, 275, 356, 356]}, "dispersion_cm-1": {"(ζ, 0, 0)": {"ζ = 0": [0, 0, 0, 69, 69, 71, 71, 93, 113, 113, 114, 154, 169, 185, 194, 229, 229, 240, 242, 281, 301, 322, 328, 328], "ζ = 1/8*": [24, 32, 50, 71, 72, 73, 75, 93, 105, 111, 130, 159, 171, 181, 201, 228, 237, 241, 245, 278, 304, 314, 325, 329], "ζ = 1/4*": [42, 61, 69, 71, 79, 81, 90, 98, 102, 108, 156, 168, 173, 179, 213, 221, 245, 251, 255, 276, 301, 307, 317, 326], "ζ = 3/8*": [53, 68, 72, 77, 84, 88, 91, 96, 104, 121, 172, 175, 179, 195, 208, 218, 249, 258, 270, 279, 291, 304, 310, 320], "ζ = 1/2": [61, 61, 75, 75, 85, 85, 99, 99, 113, 113, 179, 179, 193, 193, 210, 210, 255, 255, 285, 285, 287, 287, 314, 314]}, "(ζ, ζ, 0)": {"ζ = 0": [0, 0, 0, 69, 69, 71, 71, 93, 113, 113, 114, 154, 169, 185, 194, 229, 229, 240, 242, 281, 301, 322, 328, 328], "ζ = 1/8*": [42, 43, 58, 75, 75, 75, 80, 91, 100, 124, 130, 170, 172, 178, 208, 234, 237, 238, 245, 276, 309, 310, 315, 334], "ζ = 1/4*": [62, 69, 74, 78, 78, 86, 93, 96, 117, 138, 148, 172, 188, 200, 228, 229, 244, 253, 256, 270, 280, 291, 329, 344], "ζ = 3/8*": [70, 74, 75, 76, 83, 84, 107, 116, 123, 133, 170, 178, 213, 214, 224, 234, 237, 243, 260, 270, 271, 274, 348, 353], "ζ = 1/2": [72, 72, 80, 80, 82, 82, 121, 121, 125, 125, 178, 178, 210, 210, 228, 228, 238, 238, 263, 263, 275, 275, 356, 356]}, "(0, 0, ζ)": {"ζ = 0": [0, 0, 0, 69, 69, 71, 71, 93, 113, 113, 116, 154, 154, 185, 223, 229, 229, 240, 242, 242, 281, 328, 328, 400], "ζ = 1/8*": [14, 14, 22, 66, 66, 73, 73, 93, 112, 112, 114, 154, 154, 183, 225, 229, 229, 240, 242, 242, 281, 328, 328, 400], "ζ = 1/4*": [27, 27, 43, 62, 62, 75, 75, 93, 108, 110, 110, 155, 155, 180, 229, 229, 229, 240, 242, 242, 280, 328, 328, 400], "ζ = 3/8*": [39, 39, 56, 56, 62, 77, 77, 93, 97, 108, 108, 155, 155, 177, 229, 229, 232, 240, 242, 242, 279, 328, 328, 400], "ζ = 1/2": [47, 47, 50, 50, 76, 77, 77, 87, 94, 107, 107, 155, 155, 175, 229, 229, 234, 240, 242, 242, 279, 328, 328, 400]}}, "density_of_states": {"bin_width_cm-1": 20, "percent_of_modes": [0, 1, 3, 15, 12, 8, 4, 1, 8, 5, 6, 7, 8, 9, 4, 3, 4, 3, 0, 0]}, "mean_frequency_cm-1": 179, "mean_frequency_by_element_cm-1": {"Sr": 137, "Cu": 87, "S": 221, "F": 272}, "debye_temperature_of_the_mean_frequency_K": 344, "widest_gap_cm-1": 0, "zero_point_energy_meV_per_atom": 33.3, "vibrational_free_energy_meV_per_atom": {"50 K": 33, "100 K": 29, "200 K": 10, "298 K": -20, "600 K": -153, "1000 K": -388}, "vibrational_entropy_J_per_K_mol_atoms": {"50 K": 3.9, "100 K": 11.5, "200 K": 24.3, "298 K": 33.2, "600 K": 50.0, "1000 K": 62.6}, "isochoric_heat_capacity_J_per_K_mol_atoms": {"50 K": 7.4, "100 K": 15.0, "200 K": 21.3, "298 K": 23.1, "600 K": 24.5, "1000 K": 24.8}, "isochoric_specific_heat_at_298_K_J_per_g_K": 0.458, "mean_on_site_force_constant_N_per_m": {"Sr": 113, "Cu": 34, "S": 98, "F": 87}, "rms_displacement_along_one_axis_at_298_K_Å": {"Sr": 0.087, "Cu": 0.143, "S": 0.094, "F": 0.096}, "rms_displacement_along_one_axis_at_0_K_Å": {"Sr": 0.041, "Cu": 0.059, "S": 0.052, "F": 0.06}, "rms_displacement_by_axis_at_298_K_Å": {"Sr": {"c": 0.09, "perpendicular to c": 0.086}, "Cu": {"c": 0.129, "perpendicular to c": 0.149}, "S": {"c": 0.098, "perpendicular to c": 0.092}, "F": {"c": 0.102, "perpendicular to c": 0.093}}}, "structure": {"origin_choice": 2, "cell": {"a": 3.935, "c": 8.664}, "sites": [["Sr", "2c", 0.25, 0.25, 0.3308], ["Cu", "2a", 0.75, 0.25, 0], ["S", "2c", 0.25, 0.25, 0.8396], ["F", "2b", 0.75, 0.25, 0.5]], "relaxed_in": "r²SCAN", "starting_structure": "a calculated one from the Materials Project"}, "ground_state": {"method": "r²SCAN", "program": "dft", "energy_above_hull_meV_per_atom": 0, "magnetic_order": "none"}, "notes_on_the_results": {"notes": ["The zone's boundary is listed only where a wave doubles the cell. The softest mode there has 84% of its kinetic energy on Cu and 11% on S, and moves the atoms mostly perpendicular to c. Cu moves furthest.", "The spectrum has no gap wider than 6 cm⁻¹."]}, "run_times": {"this_property": ["r²SCAN single point, 9 runs (8 atoms, 256 k-points): 12 to 34 s each on 4 vCPUs (AMD EPYC), summing to 4.5 min.", "r²SCAN single point, 22 runs: from 15 s (16 atoms, 128 k-points) to 44 s (32 atoms, 64 k-points) on 16 vCPUs (AMD EPYC), summing to 9.1 min.", "r²SCAN DFPT permittivity and Born charges with their ground state (8 atoms, 100 k-points, further k-points of its own for the field's response): 38 s on 4 vCPUs (AMD EPYC).", "phonopy, phonon spectrum and thermal properties from given force constants (8 atoms): 2 s on 4 vCPUs (AMD EPYC).", "phonopy, phonon density of states from given force constants (8 atoms): 1 s on 4 vCPUs (AMD EPYC).", "phonopy, phonon dispersion from given force constants (8 atoms): 1 s on 4 vCPUs (AMD EPYC).", "Together these used 2.8 vCPU-hours."]}}